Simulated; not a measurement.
{"formula": "Mn2TaSe4", "space_group": "P-1", "property": "Bader charges", "method": {"name": "r²SCAN, with Bader's analysis of the density", "program": "our DFT code", "known_error": "In our tests on over 100 crystals, our DFT code's and VASP's mean charges of an element differed by 0.01 e in the median, and by about 0.3 e at most, in perchlorates, where our DFT code's match a calculation with all the electrons."}, "notes": ["Sites are numbered by element in the order of the structure's list, and are given only where an element's atoms differ by 0.05 e or more.", "A Bader charge is not an oxidation state: in a salt it's usually smaller, and in an alloy it also counts how the atoms share the space.", "Our own script averages the atoms' charges, and gives any maximum of the density on a bond between two like atoms of a non-metal or metalloid to those atoms.", "Electrons between the atoms, as in an electride, count as an atom's unless the density has a maximum there.", "The values leave out spin–orbit coupling.", "The remaining notes are on the crystal's structure and ground state.", "r²SCAN can give a metal moments that are too large, or that the real one lacks, and can choose the wrong order."], "caution": "The crystal's structure or ground state is in some doubt; see the notes after the results.", "values": {"mean_charges_e": {"Mn": 1.16, "Ta": 1.68, "Se": -1.0}, "charges_of_unlike_sites_e": {"Se1": -0.97, "Se2": -0.99, "Se3": -1.0, "Se4": -1.04}, "mean_basin_volumes_Å3": {"Mn": 12.1, "Ta": 14.3, "Se": 27.5}}, "structure": {"cell": {"a": 6.622, "b": 7.098, "c": 7.425, "alpha": 74.53, "beta": 89.86, "gamma": 62.93}, "sites": [["Mn", "2i", 0.2025, 0.0224, 0.1373], ["Mn", "2i", 0.2128, 0.0433, 0.6084], ["Ta", "2i", 0.4956, 0.5018, 0.2115], ["Se", "2i", 0.0598, 0.7292, 0.1865], ["Se", "2i", 0.0723, 0.7275, 0.6933], ["Se", "2i", 0.4656, 0.2241, 0.0709], ["Se", "2i", 0.4681, 0.2565, 0.5601]], "relaxed_in": "r²SCAN", "starting_structure": "a calculated one from the Alexandria database"}, "ground_state": {"method": "r²SCAN", "program": "our DFT code", "energy_above_hull_meV_per_atom": 110, "magnetic_order": "ferrimagnetic"}, "notes_on_the_results": {"notes": ["The remaining notes are on the crystal's structure and ground state.", "The crystal's relaxation began in space group C2/m with 7 atoms in the primitive cell, and didn't keep that symmetry.", "Against the structure on which the magnetic orders were first compared, the lowest one's relaxation strains the crystal by up to 1.8% and shifts atoms by up to 0.28 Å.", "The ground state's bands, in r²SCAN, touch or overlap only slightly, and that functional can close a real gap."]}, "run_times": {"this_property": ["Our DFT code, r²SCAN single point with Bader charges (14 atoms, 336 k-points, spin-polarised): 97 s on 16 vCPUs (AMD EPYC)."]}}